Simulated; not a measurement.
{"formula": "Hg3AsS4Cl", "space_group": "P6_3mc", "property": "relaxed structure and ground state", "method": {"name": "r²SCAN+rVV10", "program": "dft", "spin_orbit_shift_from": {"band gap": "r²SCAN+rVV10+SOC", "formation energy": "r²SCAN+rVV10+SOC"}, "in_general": "The crystal is relaxed with density functional theory in a plane-wave PAW code, using r²SCAN+rVV10, with spin. That is r²SCAN, a meta-GGA functional, with the nonlocal rVV10 term for dispersion forces. DFT starts from a learned potential's guess (PET-MAD or PET-OMat) where that lies near the starting structure, and from the starting structure too where the guess goes far. A few collinear magnetic orders are tried wherever a moment survives, and the relaxation keeps the starting symmetry unless such an order lowers it. All this is at 0 K, for perfectly ordered crystals, without zero-point energy, spin–orbit coupling or a Hubbard U."}, "structure": {"cell": {"a": 7.485, "c": 8.941}, "sites": [["Hg", "6c", 0.4962, 0.5038, 0], ["As", "2a", 0, 0, 0.0208], ["S", "2b", "1/3", "2/3", 0.1411], ["S", "6c", 0.1483, 0.8517, 0.3829], ["Cl", "2b", "1/3", "2/3", 0.718]], "relaxed_in": "r²SCAN+rVV10", "starting_structure": "a measured one from the Crystallography Open Database", "before_relaxation": {"space_group": "P6_3mc", "cell": {"a": 7.431, "c": 9.003}, "sites": [["Hg", "6c", 0.4959, 0.5041, 0], ["As", "2a", 0, 0, 0.0227], ["S", "2b", "1/3", "2/3", 0.1387], ["S", "6c", 0.1486, 0.8514, 0.3859], ["Cl", "2b", "1/3", "2/3", 0.7193]]}}, "values": {"volume_Å3_per_atom": 24.1, "density_g_per_cm3": 6.43, "formation_energy_eV_per_atom": -0.339, "cohesive_energy_eV_per_atom": 2.44, "band_gap_eV": 1.66, "least_direct_gap_eV": 2.11, "formation_energy_with_spin_orbit_eV_per_atom": -0.344, "band_gap_with_spin_orbit_eV": 1.67, "magnetic_order": "none"}, "measured": ["Measured at an unlisted temperature: a = 7.431 Å and c = 9.003 Å (Inorganic Chemistry, 2000; COD 4321633). The relaxed volume is 0.8% larger. In the measured cell, the relaxed fractional coordinates put every atom within 0.04 Å of its measured place."], "notes_on_the_results": {"notes": ["Relaxed Hg₃AsS₄Cl: space group P6_3mc, 18 atoms in the primitive cell, 24.10 Å³ per atom, 6.43 g/cm³", "Neighbours: Hg has 3 S (1 at 2.46 and 2 at 2.54 Å) and 2 Cl at 2.95 and 3.29 Å. As has 3 S at 2.28 Å [AsS₃ trigonal pyramid]. S1 has 3 Hg at 2.46 Å. S2 has 1 As at 2.28 Å and 2 Hg at 2.54 Å. Cl has 6 Hg (3 at 2.95 and 3 at 3.29 Å). The shortest Hg–Hg distance is 3.66 Å.", "Formation energy: −0.339 eV per atom, from solid Hg (space group R-3m), grey As (space group R-3m), orthorhombic S₈ (space group Fddd) and Cl₂ molecules.", "Magnetism: no moments survive from a start with parallel spins.", "Band gap (r²SCAN+rVV10): 1.66 eV, indirect, from K to a point near k = (0, 0, 0.27). The least direct gap is 2.11 eV, at a point near k = (0.03, 0.03, 0). Here k is in the reciprocal axes of the conventional cell.", "Band gap in r²SCAN+rVV10, with spin–orbit coupling: 1.67 eV, against 1.66 eV without it. With it the least direct gap is 2.09 eV.", "In r²SCAN+rVV10 the coupling lowers the formation energy by 0.005 eV per atom, to −0.344."]}, "run_times": {"this_calculation": ["The learned potential PET-MAD, first guess at the structure, which DFT may not use (18 atoms): 10 s on 4 vCPUs (AMD EPYC).", "r²SCAN+rVV10 single point, 2 runs (18 atoms, 3×3×3 k-mesh): 10 s and 21 s (spin-polarised) on 4 vCPUs (AMD EPYC).", "r²SCAN+rVV10 relaxation, 2 runs (18 atoms): 7 s (5×5×5 k-mesh, 2 steps) and 11 s (3×3×3 k-mesh, 7 steps) on 16 vCPUs (AMD EPYC).", "r²SCAN+rVV10 single point with band energies (18 atoms, 3×3×3 k-mesh, bands at 34 k-points): 10 s on 16 vCPUs (AMD EPYC).", "r²SCAN+rVV10 single point with band energies, 2 runs (18 atoms, 3×3×3 k-mesh): 20 s (bands at 12 k-points) and 34 s (bands at 14 k-points) on 4 vCPUs (AMD EPYC).", "r²SCAN+rVV10+SOC single point with band energies (18 atoms, 3×3×3 k-mesh, bands at 12 k-points): 33 s on 16 vCPUs (Intel Xeon).", "Together these used 23 vCPU-minutes."]}}